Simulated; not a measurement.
{"material": "PtZn on 3C-SiC(110)", "family": "contacts to silicon carbide", "design": {"semiconductor": "3C-SiC", "face": "(110)", "contact": "PtZn"}, "name": "PtZn on 3C-SiC(110)", "semiconductor": "3C-SiC", "semiconductor_face": "(110)", "contact": "PtZn", "contact_structure": "relaxed from COD 1522602", "contact_space_group": "P4/mmm", "spin": "none, so any magnetic order is left out", "terminating_element": null, "segregated_element": null, "method": "Periodic cells of alternating semiconductor and contact, each with two interfaces and its own orientation of the contact, which takes the strain. The learned potential PET-MAD chose each cell's endings and arrangement. Our DFT code then relaxed all but the semiconductor's middle in r²SCAN (PAW, 480 eV). A barrier joins r²SCAN's Fermi level to the bulk's HSE06 band edges through the electrostatic potential in that middle, with spin–orbit coupling in the valence edge. It and the interface energy are means of the cell's two interfaces. The interface energy is against the bulk semiconductor and the strained contact, whose strain energy is the learned potential's, at the chemical potentials given, which are in the middle of any range that is left free, and against the pure element for any added atoms. That with no reservoir has each cell at the potentials that favour it least, of those that the two crystals allow. A relaxation has settled once its forces are under 0.12 eV/Å and the next step promises under 0.03 eV, or once they are under 0.35 eV/Å and two steps have gained under 0.03 eV.", "check_against_measurements": {"summary": "This method failed its comparison with measurements on such contacts. Against 8 published barriers of cleanly laid or reacted contacts on bare 6H-SiC, it was 0.39 eV off (root mean square), and 0.18 eV too high on average. Seven more, on oxygen-covered 3C-SiC, were 0.71 eV too low. Over all 15, the difference between two contacts was 0.51 eV off, which is worse than the 0.41 eV of predicting none, and had the right sign in only 12 of 23 pairs that differ by 0.2 eV or more. Most compounds, and interface energies, are unchecked. The calculated gaps are 0.11 to 0.14 eV under the measured ones in Hara's thesis (Kyoto University). So these values are this method's, and aren't known to be a real contact's.", "properties": {}}, "notes": ["every interface is clean and at 0 K; the search lets the outer 3 to 4 Å of each crystal mix, which for a reactive metal can take up most or all of the contact, as that may be only 11 Å thick", "the search is short and can miss the lowest arrangement, and the barriers have no image lowering or band bending", "the k-mesh is shifted to leave out the zone's centre, so states at a band's very edge aren't sampled; a negative barrier means that the Fermi level lies in the band, and its size is rough", "VASP supplied the band edges' small steps from the k-mesh to the true extrema, and the spin–orbit shift"], "electron_barrier_eV": 0.68, "hole_barrier_eV": 1.54, "hse06_band_gap_eV": 2.22, "interface_energy_J_per_m2": 2.15, "interface_energy_with_no_reservoir_J_per_m2": 2.3, "values_are": "means over the cells", "cells_without_a_result": 0, "barrier_standard_error_eV": 0.2, "barrier_standard_error_is": "from these cells' scatter", "chemical_potentials_against_the_elements_eV": {"Si": -0.36, "C": -0.36, "Pt": -0.63, "Zn": -0.63}, "cells": [{"contact_face": "(110)", "contact_strains_percent": [0.3, -4.7], "area_angstrom2": 53.6, "formula": "C56Pt28Si60Zn28", "electron_barrier_eV": 0.48, "hole_barrier_eV": 1.74, "interface_energy_J_per_m2": 2.12, "k_mesh": [6, 4, 1], "largest_force_eV_per_angstrom": 0.088, "relaxation_settled": true, "thickest_mixed_layer_angstrom": 0.0, "contact_atoms": 56, "contact_atoms_over_3.6_angstrom_from_the_semiconductors": 40, "structure_from_the_learned_potential": {"lattice_angstrom": [[3.079, 4.354, 0.0], [-9.236, 4.354, 0.0], [-0.775, 3.216, 38.343]], "species": ["Pt", "Zn", "Zn", "Zn", "Zn", "Pt", "Pt", "Pt", "Pt", "Zn", "Pt", "Zn", "Zn", "Zn", "Pt", "Pt", "Si", "Si", "C", "C", "Si", "Si", "Si", "C", "Si", "Si", "C", "C", "C", "Si", "C", "Si", "C", "Si", "Si", "C", "Si", "C", "C", "C", "C", "Si", "Si", "Si", "C", "Si", "Si", "C", "Si", "C", "Si", "C", "Si", "C", "Si", "C", "Si", "C", "Si", "C", "Si", "C", "Si", "C", "Si", "C", "Si", "C", "Si", "C", "Si", "C", "Si", "C", "Si", "C", "Si", "C", "Si", "C", "Si", "C", "Si", "C", "Si", "C", "Si", "C", "Si", "C", "Si", "C", "Si", "C", "Si", "C", "Si", "C", "Si", "C", "Si", "C", "Si", "C", "Si", "C", "Si", "C", "Si", "C", "C", "Si", "Si", "C", "Si", "Si", "C", "C", "Si", "C", "C", "C", "Si", "C", "Si", "Si", "Si", "Si", "C", "C", "Si", "Si", "Pt", "Pt", "Zn", "Zn", "Zn", "Pt", "Zn", "Pt", "Pt", "Pt", "Pt", "Zn", "Zn", "Zn", "Zn", "Pt", "Pt", "Zn", "Pt", "Zn", "Pt", "Zn", "Pt", "Zn", "Pt", "Zn", "Pt", "Zn", "Pt", "Zn", "Pt", "Zn", "Pt", "Zn", "Pt", "Zn", "Pt", "Zn", "Pt", "Zn"], "cartesian_positions_angstrom": [[0.031, 5.192, -15.976], [-2.154, 6.611, -15.828], [-1.481, 3.052, -15.82], [2.239, 3.956, -15.708], [-6.108, 5.097, -15.624], [-3.664, 4.355, -15.811], [-4.633, 7.369, -15.661], [0.776, 1.812, -15.666], [-1.468, 1.339, -13.801], [-3.945, 5.818, -13.719], [-1.434, 5.522, -13.697], [-8.399, 4.583, -13.591], [0.233, 3.492, -13.56], [-3.071, 3.423, -13.505], [-6.419, 6.372, -13.375], [-6.289, 3.527, -12.283], [-1.458, 2.157, -11.57], [-4.502, 2.125, -11.576], [0.069, 3.228, -11.501], [-3.013, 3.201, -11.484], [1.542, 2.188, -11.452], [-5.079, 6.819, -11.396], [-3.088, 4.381, -10.089], [-4.661, 5.499, -10.06], [-6.164, 4.373, -10.059], [0.02, 4.343, -10.042], [-1.498, 1.028, -10.033], [-1.538, 5.43, -10.025], [-7.691, 5.441, -9.961], [-6.123, 8.647, -9.942], [-6.155, 3.26, -8.515], [-1.534, 2.174, -8.495], [-3.082, 3.282, -8.508], [-4.607, 2.181, -8.496], [-4.619, 6.527, -8.464], [-0.003, 3.272, -8.472], [1.526, 2.186, -8.427], [-6.155, 7.604, -8.403], [-1.54, 5.45, -6.943], [-1.544, 1.096, -6.935], [-4.611, 5.434, -6.937], [-6.155, 4.351, -6.945], [-3.071, 4.349, -6.947], [-0.004, 4.36, -6.934], [-7.697, 5.437, -6.911], [-0.005, 0.009, -6.898], [-4.617, 6.527, -5.391], [-6.157, 3.265, -5.4], [-1.538, 6.531, -5.395], [-3.078, 3.27, -5.395], [-7.696, 6.533, -5.378], [-6.157, 7.616, -5.375], [-1.542, 2.181, -5.391], [-0.001, 3.269, -5.39], [-6.157, 4.354, -3.848], [-4.618, 5.442, -3.848], [-3.079, 4.354, -3.848], [-1.539, 5.442, -3.848], [-9.236, 4.354, -3.848], [-7.696, 5.442, -3.848], [0.0, 4.354, -3.848], [-1.539, 1.088, -3.848], [-4.618, 6.531, -2.309], [-6.157, 3.265, -2.309], [-4.618, 2.177, -2.309], [-3.079, 3.265, -2.309], [-7.696, 6.531, -2.309], [-6.157, 7.619, -2.309], [-1.539, 2.177, -2.309], [0.0, 3.265, -2.309], [-6.157, 4.354, -0.77], [-4.618, 5.442, -0.77], [-3.079, 4.354, -0.77], [-1.539, 5.442, -0.77], [-6.157, 8.708, -0.77], [-7.696, 5.442, -0.77], [0.0, 4.354, -0.77], [-1.539, 1.088, -0.77], [-4.618, 6.531, 0.77], [-6.157, 3.265, 0.77], [-4.618, 2.177, 0.77], [-3.079, 3.265, 0.77], [-7.696, 6.531, 0.77], [-6.157, 7.619, 0.77], [-1.539, 2.177, 0.77], [0.0, 3.265, 0.77], [-6.157, 4.354, 2.309], [-4.618, 5.442, 2.309], [-3.079, 4.354, 2.309], [-1.539, 5.442, 2.309], [-9.236, 4.354, 2.309], [-7.696, 5.442, 2.309], [0.0, 4.354, 2.309], [-1.539, 1.088, 2.309], [-4.618, 6.531, 3.848], [-6.157, 3.265, 3.848], [-4.618, 2.177, 3.848], [-3.079, 3.265, 3.848], [-7.696, 6.531, 3.848], [-6.157, 7.619, 3.848], [-1.539, 2.177, 3.848], [0.0, 3.265, 3.848], [-6.153, 4.347, 5.402], [-4.61, 5.434, 5.392], [-3.071, 4.346, 5.402], [-1.54, 5.45, 5.397], [-9.241, 4.362, 5.366], [-7.697, 5.433, 5.375], [-0.005, 4.357, 5.392], [-1.544, 1.095, 5.394], [-6.155, 7.6, 6.866], [1.526, 2.182, 6.889], [-4.618, 6.524, 6.923], [-0.003, 3.269, 6.93], [-4.607, 2.179, 6.952], [-1.535, 2.172, 6.954], [-3.082, 3.28, 6.963], [-6.154, 3.257, 6.973], [-6.124, 8.641, 8.406], [-7.691, 5.435, 8.422], [-1.537, 5.429, 8.482], [-1.498, 1.025, 8.491], [0.02, 4.341, 8.5], [-4.662, 5.492, 8.516], [-6.165, 4.366, 8.522], [-3.086, 4.38, 8.543], [-5.076, 6.812, 9.852], [1.546, 2.189, 9.907], [-3.011, 3.2, 9.938], [0.068, 3.222, 9.956], [-4.5, 2.126, 10.032], [-1.46, 2.154, 10.025], [-6.291, 3.514, 10.745], [-6.416, 6.369, 11.831], [-3.062, 3.438, 11.956], [0.208, 3.492, 12.014], [-8.394, 4.575, 12.045], [-1.434, 5.546, 12.162], [-3.945, 5.816, 12.214], [-1.479, 1.33, 12.253], [0.772, 1.811, 14.108], [-4.618, 7.376, 14.138], [-3.686, 4.305, 14.285], [-6.102, 5.106, 14.095], [2.247, 3.942, 14.13], [-1.519, 2.986, 14.283], [-2.171, 6.542, 14.344], [0.009, 5.119, 14.426], [-1.872, 4.64, 16.411], [0.395, 3.431, 16.313], [-5.677, 3.757, 16.322], [-3.414, 2.484, 16.371], [-6.503, 6.781, 16.26], [-4.098, 5.903, 16.341], [-1.118, 1.283, 16.328], [-8.053, 4.631, 16.237], [-3.78, 4.156, 18.404], [-1.537, 2.901, 18.425], [-4.54, 7.499, 18.375], [-2.232, 6.327, 18.404], [0.809, 1.891, 18.403], [-6.053, 5.325, 18.422], [0.03, 5.076, 18.426], [2.341, 4.067, 18.361], [-5.702, 3.643, 20.4], [-3.441, 2.369, 20.462], [-6.456, 6.978, 20.489], [-4.134, 5.831, 20.459], [-1.144, 1.244, 20.532], [-7.972, 4.783, 20.5], [-1.873, 4.566, 20.466], [0.376, 3.439, 20.547]]}, "structure_relaxed_in_r2scan": {"lattice_angstrom": [[3.079, 4.354, 0.0], [-9.236, 4.354, 0.0], [-0.775, 3.205, 38.33]], "species": ["Pt", "Zn", "Zn", "Zn", "Zn", "Pt", "Pt", "Pt", "Pt", "Zn", "Pt", "Zn", "Zn", "Zn", "Pt", "Pt", "Si", "Si", "C", "C", "Si", "Si", "Si", "C", "Si", "Si", "C", "C", "C", "Si", "C", "Si", "C", "Si", "Si", "C", "Si", "C", "C", "C", "C", "Si", "Si", "Si", "C", "Si", "Si", "C", "Si", "C", "Si", "C", "Si", "C", "Si", "C", "Si", "C", "Si", "C", "Si", "C", "Si", "C", "Si", "C", "Si", "C", "Si", "C", "Si", "C", "Si", "C", "Si", "C", "Si", "C", "Si", "C", "Si", "C", "Si", "C", "Si", "C", "Si", "C", "Si", "C", "Si", "C", "Si", "C", "Si", "C", "Si", "C", "Si", "C", "Si", "C", "Si", "C", "Si", "C", "Si", "C", "Si", "C", "C", "Si", "Si", "C", "Si", "Si", "C", "C", "Si", "C", "C", "C", "Si", "C", "Si", "Si", "Si", "Si", "C", "C", "Si", "Si", "Pt", "Pt", "Zn", "Zn", "Zn", "Pt", "Zn", "Pt", "Pt", "Pt", "Pt", "Zn", "Zn", "Zn", "Zn", "Pt", "Pt", "Zn", "Pt", "Zn", "Pt", "Zn", "Pt", "Zn", "Pt", "Zn", "Pt", "Zn", "Pt", "Zn", "Pt", "Zn", "Pt", "Zn", "Pt", "Zn", "Pt", "Zn", "Pt", "Zn"], "cartesian_positions_angstrom": [[0.046, 5.238, -15.931], [-2.154, 6.617, -15.82], [-1.457, 3.097, -15.763], [2.261, 3.995, -15.729], [-6.104, 5.089, -15.617], [-3.666, 4.35, -15.825], [-4.629, 7.362, -15.66], [0.81, 1.859, -15.659], [-1.431, 1.33, -13.782], [-3.979, 5.782, -13.734], [-1.475, 5.489, -13.686], [-8.37, 4.585, -13.631], [0.255, 3.528, -13.538], [-3.104, 3.388, -13.521], [-6.432, 6.422, -13.372], [-6.282, 3.493, -12.28], [-1.467, 2.147, -11.574], [-4.496, 2.096, -11.583], [0.05, 3.213, -11.476], [-3.025, 3.186, -11.475], [1.494, 2.154, -11.468], [-5.082, 6.818, -11.394], [-3.09, 4.378, -10.085], [-4.666, 5.493, -10.059], [-6.165, 4.363, -10.056], [0.016, 4.338, -10.032], [-1.501, 1.021, -10.032], [-1.544, 5.428, -10.025], [-7.685, 5.446, -9.956], [-6.113, 8.648, -9.944], [-6.158, 3.257, -8.511], [-1.534, 2.173, -8.499], [-3.085, 3.279, -8.504], [-4.611, 2.178, -8.495], [-4.62, 6.52, -8.461], [-0.006, 3.272, -8.462], [1.527, 2.194, -8.424], [-6.153, 7.606, -8.397], [-1.542, 5.448, -6.941], [-1.544, 1.094, -6.936], [-4.613, 5.43, -6.932], [-6.156, 4.348, -6.948], [-3.072, 4.346, -6.946], [-0.007, 4.359, -6.93], [-7.696, 5.438, -6.912], [-0.004, 0.008, -6.899], [-4.617, 6.527, -5.391], [-6.158, 3.264, -5.399], [-1.539, 6.529, -5.396], [-3.078, 3.266, -5.393], [-7.696, 6.533, -5.379], [-6.156, 7.618, -5.375], [-1.542, 2.179, -5.392], [-0.0, 3.267, -5.388], [-6.157, 4.354, -3.848], [-4.618, 5.442, -3.848], [-3.079, 4.354, -3.848], [-1.539, 5.442, -3.848], [-9.236, 4.354, -3.848], [-7.696, 5.442, -3.848], [0.0, 4.354, -3.848], [-1.539, 1.088, -3.848], [-4.618, 6.531, -2.309], [-6.157, 3.265, -2.309], [-4.618, 2.177, -2.309], [-3.079, 3.265, -2.309], [-7.696, 6.531, -2.309], [-6.157, 7.619, -2.309], [-1.539, 2.177, -2.309], [0.0, 3.265, -2.309], [-6.157, 4.354, -0.77], [-4.618, 5.442, -0.77], [-3.079, 4.354, -0.77], [-1.539, 5.442, -0.77], [-6.157, 8.708, -0.77], [-7.696, 5.442, -0.77], [0.0, 4.354, -0.77], [-1.539, 1.088, -0.77], [-4.618, 6.531, 0.77], [-6.157, 3.265, 0.77], [-4.618, 2.177, 0.77], [-3.079, 3.265, 0.77], [-7.696, 6.531, 0.77], [-6.157, 7.619, 0.77], [-1.539, 2.177, 0.77], [0.0, 3.265, 0.77], [-6.157, 4.354, 2.309], [-4.618, 5.442, 2.309], [-3.079, 4.354, 2.309], [-1.539, 5.442, 2.309], [-9.236, 4.354, 2.309], [-7.696, 5.442, 2.309], [0.0, 4.354, 2.309], [-1.539, 1.088, 2.309], [-4.618, 6.531, 3.848], [-6.157, 3.265, 3.848], [-4.618, 2.177, 3.848], [-3.079, 3.265, 3.848], [-7.696, 6.531, 3.848], [-6.157, 7.619, 3.848], [-1.539, 2.177, 3.848], [0.0, 3.265, 3.848], [-6.155, 4.347, 5.404], [-4.613, 5.431, 5.391], [-3.072, 4.345, 5.402], [-1.542, 5.449, 5.396], [-9.242, 4.362, 5.366], [-7.697, 5.436, 5.378], [-0.008, 4.359, 5.39], [-1.546, 1.095, 5.396], [-6.155, 7.604, 6.863], [1.525, 2.191, 6.889], [-4.622, 6.52, 6.92], [-0.008, 3.271, 6.922], [-4.612, 2.177, 6.952], [-1.537, 2.174, 6.958], [-3.087, 3.28, 6.962], [-6.159, 3.256, 6.968], [-6.12, 8.647, 8.407], [-7.688, 5.44, 8.422], [-1.544, 5.43, 8.483], [-1.504, 1.022, 8.491], [0.013, 4.338, 8.491], [-4.67, 5.494, 8.52], [-6.166, 4.358, 8.518], [-3.091, 4.381, 8.543], [-5.09, 6.81, 9.867], [1.491, 2.149, 9.936], [-3.023, 3.189, 9.933], [0.048, 3.214, 9.937], [-4.499, 2.105, 10.036], [-1.468, 2.148, 10.032], [-6.29, 3.48, 10.743], [-6.436, 6.42, 11.845], [-3.095, 3.396, 11.978], [0.231, 3.513, 12.001], [-8.369, 4.575, 12.08], [-1.473, 5.5, 12.139], [-3.981, 5.771, 12.224], [-1.448, 1.315, 12.234], [0.809, 1.855, 14.109], [-4.612, 7.359, 14.136], [-3.683, 4.3, 14.303], [-6.097, 5.082, 14.088], [2.276, 3.977, 14.155], [-1.504, 3.012, 14.238], [-2.157, 6.55, 14.313], [0.023, 5.137, 14.385], [-1.853, 4.672, 16.401], [0.416, 3.478, 16.314], [-5.687, 3.726, 16.326], [-3.397, 2.505, 16.351], [-6.498, 6.773, 16.262], [-4.103, 5.886, 16.335], [-1.105, 1.335, 16.31], [-8.057, 4.628, 16.226], [-3.767, 4.16, 18.398], [-1.511, 2.943, 18.426], [-4.54, 7.473, 18.379], [-2.223, 6.334, 18.407], [0.811, 1.891, 18.382], [-6.058, 5.303, 18.412], [0.051, 5.122, 18.431], [2.348, 4.071, 18.338], [-5.69, 3.645, 20.403], [-3.414, 2.422, 20.466], [-6.473, 6.96, 20.469], [-4.134, 5.83, 20.463], [-1.139, 1.247, 20.52], [-7.976, 4.767, 20.482], [-1.848, 4.623, 20.484], [0.376, 3.448, 20.54]]}}, {"contact_face": "(101)", "contact_strains_percent": [5.3, -0.9], "area_angstrom2": 67.0, "formula": "C63Pt35Si65Zn35", "electron_barrier_eV": 0.89, "hole_barrier_eV": 1.33, "interface_energy_J_per_m2": 2.18, "rough_electron_barriers_at_the_semiconductors_upper_and_lower_faces_from_the_field_in_its_middle_eV": [0.62, 1.16], "k_mesh": [6, 2, 1], "largest_force_eV_per_angstrom": 0.073, "relaxation_settled": true, "thickest_mixed_layer_angstrom": 0.0, "contact_atoms": 70, "contact_atoms_over_3.6_angstrom_from_the_semiconductors": 50, "structure_from_the_learned_potential": {"lattice_angstrom": [[3.079, 4.354, 0.0], [-9.236, 8.707, 0.0], [-1.703, 4.19, 35.808]], "species": ["Pt", "Zn", "Pt", "Zn", "Zn", "Zn", "Pt", "Zn", "Pt", "Pt", "Pt", "Pt", "Pt", "Pt", "Pt", "Zn", "Zn", "Zn", "Zn", "Zn", "Si", "Si", "Si", "Si", "C", "Si", "C", "C", "C", "C", "Si", "Si", "Si", "C", "C", "Si", "C", "C", "Si", "C", "Si", "C", "Si", "C", "Si", "C", "Si", "C", "Si", "C", "Si", "C", "Si", "C", "Si", "C", "Si", "C", "Si", "C", "Si", "C", "Si", "C", "Si", "C", "Si", "C", "Si", "C", "Si", "C", "Si", "C", "Si", "C", "Si", "C", "Si", "C", "Si", "C", "Si", "C", "Si", "C", "Si", "C", "Si", "C", "Si", "C", "Si", "C", "Si", "C", "Si", "C", "Si", "C", "Si", "C", "Si", "C", "Si", "C", "Si", "C", "Si", "C", "Si", "C", "Si", "C", "Si", "C", "Si", "C", "Si", "C", "Si", "Si", "C", "Si", "Si", "C", "Si", "C", "C", "C", "C", "C", "C", "C", "Si", "C", "Si", "Si", "Si", "Si", "C", "Si", "C", "Si", "Si", "C", "Si", "Si", "Pt", "Pt", "Zn", "Zn", "Zn", "Pt", "Pt", "Zn", "Zn", "Pt", "Pt", "Pt", "Pt", "Pt", "Zn", "Zn", "Pt", "Zn", "Zn", "Zn", "Pt", "Pt", "Pt", "Pt", "Pt", "Zn", "Zn", "Zn", "Zn", "Zn", "Pt", "Pt", "Pt", "Pt", "Pt", "Zn", "Zn", "Zn", "Zn", "Zn", "Pt", "Pt", "Pt", "Pt", "Pt", "Zn", "Zn", "Zn", "Zn", "Zn"], "cartesian_positions_angstrom": [[-0.028, 5.946, -13.055], [-2.899, 6.35, -12.863], [-6.569, 9.454, -12.984], [-5.185, 11.746, -12.873], [-0.055, 1.305, -12.846], [-3.945, 8.909, -12.845], [-5.667, 6.824, -12.969], [-1.538, 3.765, -12.721], [-1.292, 8.446, -12.773], [1.444, 3.514, -12.726], [-4.81, 10.266, -10.806], [-1.603, 1.641, -10.784], [-1.49, 5.891, -10.752], [-4.433, 6.015, -10.718], [-7.75, 10.25, -10.69], [-6.226, 8.111, -10.432], [-3.075, 3.885, -10.298], [0.041, 3.851, -10.337], [-6.268, 12.653, -10.268], [-2.995, 8.439, -10.249], [-4.627, 10.932, -8.461], [-1.545, 6.576, -8.44], [-1.532, 2.24, -8.447], [-4.59, 6.614, -8.438], [-6.16, 7.593, -8.441], [1.516, 2.214, -8.417], [-3.056, 7.639, -8.4], [-3.084, 3.233, -8.393], [-6.173, 11.934, -8.393], [-0.001, 3.262, -8.394], [-6.159, 8.708, -6.963], [-3.08, 4.361, -6.941], [-0.006, 0.0, -6.938], [-4.607, 5.451, -6.933], [-4.621, 9.786, -6.942], [0.0, 4.372, -6.938], [1.543, 5.435, -6.936], [-1.546, 5.433, -6.928], [-3.068, 8.737, -6.933], [-7.702, 9.772, -6.92], [-4.62, 10.887, -5.4], [-6.157, 7.622, -5.389], [-1.54, 6.536, -5.395], [-3.079, 3.268, -5.38], [-4.614, 6.541, -5.394], [-3.075, 7.63, -5.381], [-7.699, 10.884, -5.392], [-6.161, 11.972, -5.379], [-1.538, 2.182, -5.398], [0.0, 3.271, -5.381], [-6.157, 8.708, -3.848], [-4.618, 9.796, -3.848], [-3.079, 4.354, -3.848], [-1.539, 5.442, -3.848], [-3.079, 8.708, -3.848], [-4.618, 5.442, -3.848], [-9.236, 8.708, -3.848], [-7.696, 9.796, -3.848], [0.0, 4.354, -3.848], [1.539, 5.442, -3.848], [-4.618, 10.884, -2.309], [-6.157, 7.619, -2.309], [-1.539, 6.531, -2.309], [-3.079, 3.265, -2.309], [-4.618, 6.531, -2.309], [-3.079, 7.619, -2.309], [-7.696, 10.884, -2.309], [-6.157, 11.973, -2.309], [-1.539, 2.177, -2.309], [0.0, 3.265, -2.309], [-6.157, 8.708, -0.77], [-4.618, 9.796, -0.77], [-3.079, 4.354, -0.77], [-1.539, 5.442, -0.77], [-3.079, 8.708, -0.77], [-4.618, 5.442, -0.77], [-9.236, 8.708, -0.77], [-7.696, 9.796, -0.77], [0.0, 4.354, -0.77], [1.539, 5.442, -0.77], [-4.618, 10.884, 0.77], [-6.157, 7.619, 0.77], [-1.539, 6.531, 0.77], [-3.079, 3.265, 0.77], [-4.618, 6.531, 0.77], [-3.079, 7.619, 0.77], [-7.696, 10.884, 0.77], [-6.157, 11.973, 0.77], [-1.539, 2.177, 0.77], [0.0, 3.265, 0.77], [-6.157, 8.708, 2.309], [-4.618, 9.796, 2.309], [-3.079, 4.354, 2.309], [-1.539, 5.442, 2.309], [-3.079, 8.708, 2.309], [-4.618, 5.442, 2.309], [-9.236, 8.708, 2.309], [-7.696, 9.796, 2.309], [0.0, 4.354, 2.309], [1.539, 5.442, 2.309], [-4.618, 10.884, 3.848], [-6.157, 7.619, 3.848], [-1.539, 6.531, 3.848], [-3.079, 3.265, 3.848], [-4.618, 6.531, 3.848], [-3.079, 7.619, 3.848], [-7.696, 10.884, 3.848], [-6.157, 11.973, 3.848], [-1.539, 2.177, 3.848], [0.0, 3.265, 3.848], [-6.158, 8.706, 5.397], [-4.616, 9.792, 5.392], [-3.078, 4.355, 5.393], [-1.537, 5.441, 5.387], [-3.078, 8.702, 5.391], [-4.62, 5.44, 5.39], [-9.234, 8.714, 5.377], [-7.692, 9.795, 5.38], [0.002, 4.349, 5.397], [1.536, 5.446, 5.392], [-4.627, 10.886, 6.926], [1.55, 2.185, 6.91], [-6.153, 11.985, 6.903], [-1.534, 6.528, 6.922], [-4.621, 6.528, 6.93], [-3.08, 7.609, 6.93], [-1.539, 2.178, 6.941], [0.003, 3.258, 6.939], [-3.078, 3.265, 6.95], [-6.16, 7.608, 6.956], [-1.504, 5.413, 8.437], [-7.684, 9.801, 8.436], [-4.618, 9.77, 8.458], [-4.642, 5.424, 8.45], [0.008, 0.037, 8.432], [1.519, 5.434, 8.469], [-3.083, 8.684, 8.491], [-3.079, 4.38, 8.485], [-6.174, 8.708, 8.505], [0.018, 4.311, 8.526], [-6.165, 12.035, 9.897], [-4.815, 10.826, 9.984], [-3.078, 7.565, 9.944], [-1.625, 6.445, 9.977], [-7.62, 10.926, 9.959], [0.041, 3.162, 9.99], [-4.485, 6.4, 10.047], [-1.461, 2.103, 10.054], [-3.11, 3.621, 10.701], [-6.17, 7.814, 10.734], [-5.949, 12.893, 11.749], [-2.97, 7.922, 11.986], [0.036, 3.066, 12.074], [-6.956, 10.019, 12.058], [1.075, 5.465, 12.136], [-1.636, 5.397, 12.184], [-4.243, 10.318, 12.279], [-4.495, 5.598, 12.252], [-7.565, 7.781, 14.112], [-1.968, 6.916, 14.244], [0.485, 1.621, 14.175], [-0.618, 4.347, 14.268], [2.033, 3.793, 14.156], [-4.813, 7.273, 14.223], [-3.214, 9.382, 14.331], [-3.38, 4.644, 14.331], [-2.207, 2.241, 14.333], [-5.894, 9.861, 14.374], [-6.15, 11.417, 16.415], [1.846, 5.29, 16.396], [-2.402, 3.604, 16.497], [-3.729, 6.175, 16.451], [-4.944, 8.728, 16.48], [-6.532, 6.607, 16.389], [-7.711, 9.233, 16.376], [0.33, 3.096, 16.4], [-0.919, 5.805, 16.42], [-2.138, 8.333, 16.487], [1.373, 2.003, 18.57], [0.089, 4.643, 18.548], [-1.098, 7.236, 18.622], [-5.477, 5.48, 18.606], [-6.736, 8.074, 18.567], [-5.147, 10.229, 18.618], [2.87, 4.21, 18.58], [-1.398, 2.433, 18.623], [-2.678, 5.094, 18.631], [-3.908, 7.644, 18.653], [-0.334, 1.339, 20.758], [-1.59, 3.998, 20.77], [-2.868, 6.552, 20.818], [-4.088, 9.123, 20.837], [-5.407, 11.726, 20.753], [-6.873, 9.514, 20.782], [1.121, 3.539, 20.667], [-0.06, 6.188, 20.803], [-1.298, 8.673, 20.768], [-5.73, 7.015, 20.734]]}, "structure_relaxed_in_r2scan": {"lattice_angstrom": [[3.079, 4.354, 0.0], [-9.236, 8.707, 0.0], [-1.662, 4.197, 35.761]], "species": ["Pt", "Zn", "Pt", "Zn", "Zn", "Zn", "Pt", "Zn", "Pt", "Pt", "Pt", "Pt", "Pt", "Pt", "Pt", "Zn", "Zn", "Zn", "Zn", "Zn", "Si", "Si", "Si", "Si", "C", "Si", "C", "C", "C", "C", "Si", "Si", "Si", "C", "C", "Si", "C", "C", "Si", "C", "Si", "C", "Si", "C", "Si", "C", "Si", "C", "Si", "C", "Si", "C", "Si", "C", "Si", "C", "Si", "C", "Si", "C", "Si", "C", "Si", "C", "Si", "C", "Si", "C", "Si", "C", "Si", "C", "Si", "C", "Si", "C", "Si", "C", "Si", "C", "Si", "C", "Si", "C", "Si", "C", "Si", "C", "Si", "C", "Si", "C", "Si", "C", "Si", "C", "Si", "C", "Si", "C", "Si", "C", "Si", "C", "Si", "C", "Si", "C", "Si", "C", "Si", "C", "Si", "C", "Si", "C", "Si", "C", "Si", "C", "Si", "Si", "C", "Si", "Si", "C", "Si", "C", "C", "C", "C", "C", "C", "C", "Si", "C", "Si", "Si", "Si", "Si", "C", "Si", "C", "Si", "Si", "C", "Si", "Si", "Pt", "Pt", "Zn", "Zn", "Zn", "Pt", "Pt", "Zn", "Zn", "Pt", "Pt", "Pt", "Pt", "Pt", "Zn", "Zn", "Pt", "Zn", "Zn", "Zn", "Pt", "Pt", "Pt", "Pt", "Pt", "Zn", "Zn", "Zn", "Zn", "Zn", "Pt", "Pt", "Pt", "Pt", "Pt", "Zn", "Zn", "Zn", "Zn", "Zn", "Pt", "Pt", "Pt", "Pt", "Pt", "Zn", "Zn", "Zn", "Zn", "Zn"], "cartesian_positions_angstrom": [[-0.045, 5.954, -13.016], [-2.848, 6.392, -12.873], [-6.575, 9.469, -12.952], [-5.155, 11.751, -12.855], [-0.061, 1.307, -12.848], [-3.929, 8.973, -12.819], [-5.595, 6.865, -12.903], [-1.548, 3.757, -12.705], [-1.271, 8.492, -12.742], [1.437, 3.529, -12.707], [-4.912, 10.25, -10.771], [-1.608, 1.633, -10.782], [-1.495, 5.902, -10.726], [-4.342, 6.032, -10.696], [-7.772, 10.25, -10.678], [-6.255, 8.064, -10.412], [-3.066, 3.866, -10.283], [0.029, 3.83, -10.334], [-6.298, 12.652, -10.243], [-3.014, 8.517, -10.221], [-4.631, 10.906, -8.456], [-1.545, 6.58, -8.423], [-1.53, 2.222, -8.444], [-4.588, 6.617, -8.423], [-6.166, 7.559, -8.417], [1.517, 2.211, -8.399], [-3.051, 7.641, -8.388], [-3.079, 3.204, -8.372], [-6.174, 11.907, -8.373], [-0.002, 3.243, -8.374], [-6.16, 8.699, -6.949], [-3.079, 4.358, -6.93], [-0.007, -0.008, -6.925], [-4.6, 5.45, -6.937], [-4.624, 9.775, -6.939], [-0.0, 4.372, -6.929], [1.545, 5.425, -6.94], [-1.547, 5.428, -6.932], [-3.066, 8.745, -6.918], [-7.704, 9.759, -6.926], [-4.622, 10.886, -5.396], [-6.158, 7.617, -5.388], [-1.54, 6.538, -5.391], [-3.078, 3.265, -5.383], [-4.611, 6.545, -5.389], [-3.073, 7.631, -5.382], [-7.699, 10.884, -5.39], [-6.161, 11.967, -5.379], [-1.537, 2.182, -5.396], [0.0, 3.268, -5.383], [-6.157, 8.708, -3.848], [-4.618, 9.796, -3.848], [-3.079, 4.354, -3.848], [-1.539, 5.442, -3.848], [-3.079, 8.708, -3.848], [-4.618, 5.442, -3.848], [-9.236, 8.708, -3.848], [-7.696, 9.796, -3.848], [0.0, 4.354, -3.848], [1.539, 5.442, -3.848], [-4.618, 10.884, -2.309], [-6.157, 7.619, -2.309], [-1.539, 6.531, -2.309], [-3.079, 3.265, -2.309], [-4.618, 6.531, -2.309], [-3.079, 7.619, -2.309], [-7.696, 10.884, -2.309], [-6.157, 11.973, -2.309], [-1.539, 2.177, -2.309], [0.0, 3.265, -2.309], [-6.157, 8.708, -0.77], [-4.618, 9.796, -0.77], [-3.079, 4.354, -0.77], [-1.539, 5.442, -0.77], [-3.079, 8.708, -0.77], [-4.618, 5.442, -0.77], [-9.236, 8.708, -0.77], [-7.696, 9.796, -0.77], [0.0, 4.354, -0.77], [1.539, 5.442, -0.77], [-4.618, 10.884, 0.77], [-6.157, 7.619, 0.77], [-1.539, 6.531, 0.77], [-3.079, 3.265, 0.77], [-4.618, 6.531, 0.77], [-3.079, 7.619, 0.77], [-7.696, 10.884, 0.77], [-6.157, 11.973, 0.77], [-1.539, 2.177, 0.77], [0.0, 3.265, 0.77], [-6.157, 8.708, 2.309], [-4.618, 9.796, 2.309], [-3.079, 4.354, 2.309], [-1.539, 5.442, 2.309], [-3.079, 8.708, 2.309], [-4.618, 5.442, 2.309], [-9.236, 8.708, 2.309], [-7.696, 9.796, 2.309], [0.0, 4.354, 2.309], [1.539, 5.442, 2.309], [-4.618, 10.884, 3.848], [-6.157, 7.619, 3.848], [-1.539, 6.531, 3.848], [-3.079, 3.265, 3.848], [-4.618, 6.531, 3.848], [-3.079, 7.619, 3.848], [-7.696, 10.884, 3.848], [-6.157, 11.973, 3.848], [-1.539, 2.177, 3.848], [0.0, 3.265, 3.848], [-6.158, 8.709, 5.396], [-4.616, 9.795, 5.399], [-3.077, 4.361, 5.386], [-1.536, 5.444, 5.388], [-3.077, 8.704, 5.391], [-4.619, 5.443, 5.39], [-9.233, 8.712, 5.378], [-7.692, 9.798, 5.386], [0.002, 4.352, 5.393], [1.54, 5.444, 5.393], [-4.622, 10.89, 6.933], [1.549, 2.191, 6.913], [-6.152, 11.988, 6.913], [-1.527, 6.537, 6.918], [-4.618, 6.536, 6.925], [-3.076, 7.614, 6.931], [-1.537, 2.179, 6.934], [0.004, 3.261, 6.937], [-3.071, 3.27, 6.938], [-6.157, 7.615, 6.958], [-1.494, 5.422, 8.439], [-7.68, 9.807, 8.444], [-4.611, 9.778, 8.479], [-4.634, 5.433, 8.443], [0.01, 0.043, 8.437], [1.522, 5.439, 8.47], [-3.071, 8.687, 8.492], [-3.071, 4.388, 8.449], [-6.166, 8.714, 8.495], [0.021, 4.316, 8.511], [-6.157, 12.037, 9.915], [-4.806, 10.826, 10.008], [-3.06, 7.562, 9.95], [-1.608, 6.432, 9.996], [-7.628, 10.933, 9.966], [0.029, 3.168, 9.997], [-4.462, 6.379, 10.052], [-1.487, 2.115, 10.039], [-3.121, 3.654, 10.654], [-6.152, 7.817, 10.714], [-5.944, 12.995, 11.73], [-2.971, 7.901, 12.0], [-0.059, 3.012, 12.088], [-6.899, 10.041, 12.034], [0.983, 5.403, 12.058], [-1.705, 5.391, 12.197], [-4.211, 10.287, 12.292], [-4.533, 5.584, 12.251], [-7.539, 7.743, 14.111], [-2.001, 6.888, 14.265], [0.501, 1.559, 14.144], [-0.641, 4.318, 14.261], [2.016, 3.762, 14.108], [-4.798, 7.275, 14.232], [-3.182, 9.387, 14.368], [-3.416, 4.618, 14.324], [-2.22, 2.197, 14.262], [-5.885, 9.843, 14.382], [-6.164, 11.413, 16.406], [1.834, 5.27, 16.367], [-2.426, 3.549, 16.46], [-3.764, 6.149, 16.461], [-4.95, 8.724, 16.494], [-6.539, 6.607, 16.405], [-7.707, 9.216, 16.367], [0.317, 3.073, 16.364], [-0.946, 5.769, 16.416], [-2.158, 8.302, 16.505], [1.339, 2.0, 18.542], [0.094, 4.619, 18.534], [-1.119, 7.21, 18.618], [-5.484, 5.472, 18.616], [-6.73, 8.083, 18.581], [-5.161, 10.244, 18.606], [2.86, 4.197, 18.565], [-1.422, 2.424, 18.596], [-2.685, 5.054, 18.602], [-3.917, 7.63, 18.65], [-0.327, 1.352, 20.725], [-1.587, 3.991, 20.752], [-2.852, 6.544, 20.79], [-4.086, 9.129, 20.814], [-5.379, 11.758, 20.738], [-6.87, 9.551, 20.776], [1.141, 3.534, 20.662], [-0.051, 6.177, 20.781], [-1.293, 8.666, 20.76], [-5.715, 7.026, 20.731]]}}], "notes_on_the_results": {"notes": ["the search could add or remove atoms at the chemical potentials given, as if from a reservoir, and the interface energy includes what that gained; had the two crystals been their only source, with pure elements left over, the same cells would give 2.30 J/m², or less if those elements reacted in turn"]}, "run_times": ["structure search with the learned potential PET-MAD, 3 runs (172 to 209 atoms): 820 to 984 s each on 16 vCPUs (AMD EPYC).", "r²SCAN relaxation in our DFT code, 2 runs (172 to 198 atoms): 257 to 357 s each on 16 vCPUs (AMD EPYC).", "r²SCAN single point in our DFT code (172 atoms): 1,490 s on 16 vCPUs (AMD EPYC).", "r²SCAN single point in our DFT code (198 atoms): 332 s on 16 vCPUs (Intel Xeon)."]}